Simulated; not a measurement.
{"material": "amorphous AlPO₄ on monolayer MoS₂", "family": "amorphous insulators on monolayer channels", "design": {"channel": "MoS2", "host": "P", "guest": "Al", "share": 0.5, "nitrogen": 0}, "what": "one periodic stack of amorphous AlPO₄ and monolayer MoS₂, with two interfaces", "formula": "Al21Mo12H8O88P21S24", "method": "A stack is periodic, with one perfect trigonal prismatic sheet of 12 formula units between the two faces of a film of the insulator. The film was melted and quenched alone by the learned potential PET-MAD, with every mass set to 25 u, and four hydrogens on each face, which extra anions balance (two H₂O in an oxide). Restraints kept it within 21 Å, the anions apart, and each hydrogen on an anion near its face. That potential, with D3's dispersion, laid the sheet on the film and set the stack's height. Then r²SCAN+rVV10 relaxed its atoms for up to about eight steps at Γ, and r²SCAN at one other k-point lined up the sheet and the film's middle by the potentials at their atoms. The insulator's edges are medians over 6 cells of the glass alone, which PET-MAD quenched and r²SCAN relaxed. They are from PBE0 with 1/ε∞ of exact exchange, in one snapshot of PET-MAD's zero-point and 300 K vibrations. The sheet is cut from the 2H crystal, as r²SCAN+rVV10 relaxes that. Its edges are the free sheet's in HSE06, each moved as spin–orbit coupling moves r²SCAN's. The code is our DFT code, but for the crystal, the spin–orbit shifts and the glass's ε∞, which are VASP's.", "check_against_measurements": {"summary": "This method failed its check, against 20 barriers for holes by photoemission on MoS₂ and WS₂ of one or more layers. A change of insulator was 1.31 eV off (root mean square), where 0.5 was allowed and predicting no change gives 1.28. The values were 1.0 eV off, and the worst, one each of TiO₂ and ZnO, 2.5 eV. Three changes of channel on silica were 0.95 eV off, against 0.57. Six conduction edges by internal photoemission were from 0.4 eV too low to 1.4 eV too high. These figures are from before hydrogen was tethered to the anions in the melt. The channel's gap, which the barrier for electrons subtracts, is unchecked, as are the density, the permittivity and the bonds.", "properties": {}}, "caveats": ["The barriers rest on the dipoles of the film's faces, which the potential and the assumed amount of hydrogen set, and the standard errors leave that out. The potential feels no long-range field, and nothing keeps a film unpolarised. So a stack's barriers are for the film's middle, between faces whose own can differ by 2 eV. An insulator that is grown on a sheet may meet it quite differently, and its screening of the sheet's gap isn't included.", "A stack has a gap if r²SCAN gives it over 0.3 eV at its one k-point. The others are averaged in, and the mean is unsound if they are the majority.", "By our own rule, a cell is partly crystallised if its cations' strongest Bragg peak is over half a perfect crystal's. Glassy ones have 0.15 to 0.4 of it, and some lie between.", "The hybrid's gaps of these glasses can miss those of real films by about 2 eV either way. Silica's is 9.9 eV against a measured 8.9 (Afanas'ev and Stesmans, 2000).", "The quick quench leaves defects in some films, such as molecules of water, or silicon with under four anions."], "against_photoemission": "This very pair wasn't compared. In the check's Al₂O₃ on monolayer MoS₂, the insulator's conduction edge over the channel's valence edge is 0.31 eV above one group's measured value, and the barrier for holes is 0.61 eV below one group's measured value. In the check's Al₂O₃ on multilayer MoS₂, the barrier for holes is within 0.1 eV of the median of 2 series of measurements (whose values span 0.0 eV). In the check's Al₀.₅₇Hf₀.₄₃O₁.₇₂ on multilayer MoS₂, the barrier for holes is 0.18 eV below one group's measured value. In the check's Al₀.₇₁Hf₀.₂₉O₁.₆₅ on multilayer MoS₂, the barrier for holes is 0.25 eV below one group's measured value. This design may miss by another amount.", "this_stack": {"electron_barrier_ev": 4.135, "hole_barrier_ev": 2.841, "r2scan_gap_at_one_k_point_ev": 2.144}, "mean_of_all_stacks": {"electron_barrier_ev": 3.181, "hole_barrier_ev": 3.795, "percent_with_a_gap": 75.0}, "partly_crystallised": false, "strongest_bragg_peak_of_the_cations": 0.21, "closest_pair_across_without_hydrogen": {"atoms": "S–O", "angstrom": 3.09}, "hydrogens_on_no_anion": 0, "oxygens_with_two_or_more_hydrogens": 0, "quench_ps": 14.1, "structure_from_learned_potential": {"lattice_angstrom": [[11.0, 0.0, 0.0], [-5.5, 9.526, 0.0], [0.0, 0.0, 27.836]], "sites_fractional": [["Mo", 0.1717, 0.6705, 0.0552], ["S", 0.8389, 0.3367, 0.9997], ["S", 0.8371, 0.3358, 0.111], ["Mo", 0.3387, 0.0035, 0.0552], ["S", 0.0047, 0.6706, 0.9995], ["S", 0.0052, 0.6715, 0.111], ["Mo", 0.1723, 0.1704, 0.0556], ["S", 0.8382, 0.837, 0.9995], ["S", 0.8383, 0.8366, 0.1113], ["Mo", 0.3392, 0.5053, 0.0549], ["S", 0.0062, 0.1712, 0.0005], ["S", 0.0054, 0.1704, 0.1115], ["Mo", 0.5056, 0.8367, 0.0553], ["S", 0.1714, 0.5036, 0.9995], ["S", 0.1727, 0.5049, 0.1111], ["Mo", 0.5055, 0.337, 0.0551], ["S", 0.1713, 0.0037, 0.9996], ["S", 0.1721, 0.0037, 0.1113], ["Mo", 0.6717, 0.6705, 0.0553], ["S", 0.3384, 0.3373, 0.9994], ["S", 0.3388, 0.3394, 0.1103], ["Mo", 0.8379, 0.0029, 0.0555], ["S", 0.5063, 0.6712, 0.9993], ["S", 0.5052, 0.6706, 0.1111], ["Mo", 0.6715, 0.169, 0.055], ["S", 0.339, 0.8369, 0.9994], ["S", 0.3389, 0.8373, 0.1111], ["Mo", 0.8383, 0.5037, 0.0554], ["S", 0.5055, 0.17, 0.9992], ["S", 0.5057, 0.1701, 0.1107], ["Mo", 0.0047, 0.8371, 0.0552], ["S", 0.6723, 0.5043, 0.9994], ["S", 0.6713, 0.5038, 0.1112], ["Mo", 0.0056, 0.3374, 0.0558], ["S", 0.672, 0.0029, 0.9995], ["S", 0.6712, 0.0034, 0.1112], ["O", 0.6538, 0.0104, 0.8371], ["O", 0.0881, 0.3773, 0.2971], ["O", 0.0461, 0.7817, 0.4154], ["P", 0.5266, 0.2779, 0.3567], ["O", 0.9709, 0.1801, 0.588], ["P", 0.986, 0.1017, 0.6302], ["O", 0.8797, 0.0741, 0.6714], ["O", 0.5594, 0.6747, 0.3361], ["P", 0.9125, 0.4268, 0.667], ["P", 0.1841, 0.8875, 0.6699], ["P", 0.5045, 0.3109, 0.6954], ["O", 0.9411, 0.4074, 0.4484], ["O", 0.8407, 0.2378, 0.5181], ["O", 0.1841, 0.6981, 0.4592], ["Al", 0.7833, 0.5663, 0.3404], ["Al", 0.6469, 0.728, 0.6378], ["O", 0.3711, 0.239, 0.8376], ["O", 0.4383, 0.3688, 0.5524], ["Al", 0.7591, 0.1185, 0.6943], ["O", 0.0956, 0.9107, 0.3375], ["O", 0.5586, 0.5761, 0.6055], ["O", 0.4594, 0.5971, 0.5269], ["O", 0.408, 0.2501, 0.2057], ["P", 0.9893, 0.8539, 0.3819], ["P", 0.1012, 0.9171, 0.2805], ["P", 0.8035, 0.5817, 0.5294], ["O", 0.6311, 0.9499, 0.3666], ["O", 0.7484, 0.7031, 0.7583], ["P", 0.0865, 0.2482, 0.7913], ["O", 0.514, 0.1544, 0.571], ["O", 0.9418, 0.6147, 0.5061], ["O", 0.0937, 0.4712, 0.5341], ["O", 0.251, 0.0204, 0.2682], ["Al", 0.695, 0.1237, 0.3772], ["P", 0.9607, 0.6241, 0.8044], ["O", 0.1369, 0.172, 0.7588], ["O", 0.2412, 0.6247, 0.7577], ["O", 0.3329, 0.4504, 0.3296], ["P", 0.3942, 0.2963, 0.4459], ["O", 0.7579, 0.5896, 0.2776], ["O", 0.0726, 0.3629, 0.7607], ["O", 0.9228, 0.484, 0.8311], ["Al", 0.0486, 0.5457, 0.4897], ["Al", 0.0809, 0.162, 0.42], ["O", 0.7911, 0.724, 0.6641], ["O", 0.4038, 0.2524, 0.3911], ["Al", 0.1267, 0.0069, 0.7547], ["O", 0.248, 0.7886, 0.3742], ["O", 0.1311, 0.1937, 0.6525], ["O", 0.1276, 0.2393, 0.362], ["O", 0.5354, 0.779, 0.67], ["O", 0.9212, 0.5346, 0.3194], ["O", 0.8592, 0.5282, 0.6673], ["O", 0.997, 0.9655, 0.2635], ["O", 0.8435, 0.2544, 0.3497], ["O", 0.965, 0.193, 0.4503], ["Al", 0.8122, 0.0154, 0.8484], ["Al", 0.2625, 0.8088, 0.7672], ["O", 0.4744, 0.2826, 0.3063], ["O", 0.8327, 0.2999, 0.6999], ["O", 0.9397, 0.1536, 0.8105], ["O", 0.6805, 0.0424, 0.7489], ["O", 0.4804, 0.2548, 0.4765], ["O", 0.408, 0.2352, 0.7385], ["O", 0.6631, 0.8684, 0.5985], ["O", 0.9768, 0.9079, 0.7884], ["Al", 0.4066, 0.1528, 0.7913], ["O", 0.1328, 0.5275, 0.3734], ["O", 0.9317, 0.5109, 0.2114], ["O", 0.6502, 0.4246, 0.3688], ["O", 0.4193, 0.3432, 0.6602], ["O", 0.0828, 0.7855, 0.6324], ["Al", 0.5752, 0.7871, 0.3883], ["Al", 0.9198, 0.5953, 0.2595], ["O", 0.2041, 0.2385, 0.2773], ["P", 0.556, 0.8857, 0.6293], ["O", 0.2329, 0.8134, 0.7049], ["O", 0.0516, 0.7737, 0.2598], ["O", 0.4493, 0.4526, 0.4446], ["O", 0.0926, 0.9343, 0.6984], ["P", 0.2725, 0.6603, 0.3681], ["O", 0.196, 0.3266, 0.8308], ["P", 0.4316, 0.602, 0.304], ["O", 0.5581, 0.1618, 0.3618], ["Al", 0.9289, 0.789, 0.6194], ["O", 0.8398, 0.6864, 0.5707], ["O", 0.8494, 0.7365, 0.3644], ["O", 0.7265, 0.1667, 0.4389], ["O", 0.6382, 0.7518, 0.4379], ["O", 0.8704, 0.0511, 0.906], ["O", 0.2663, 0.4606, 0.6998], ["O", 0.625, 0.0414, 0.6509], ["O", 0.3317, 0.6719, 0.3146], ["O", 0.5557, 0.2213, 0.6712], ["O", 0.721, 0.4284, 0.5459], ["O", 0.3857, 0.6782, 0.4018], ["Al", 0.9686, 0.3263, 0.5633], ["O", 0.235, 0.2131, 0.4529], ["P", 0.8341, 0.7848, 0.8008], ["Al", 0.5653, 0.6137, 0.4758], ["O", 0.9264, 0.3856, 0.617], ["O", 0.4411, 0.8855, 0.7846], ["P", 0.5824, 0.0187, 0.7913], ["O", 0.2946, 0.9666, 0.4407], ["O", 0.8716, 0.682, 0.8316], ["O", 0.9904, 0.9773, 0.4044], ["O", 0.2615, 0.9843, 0.7799], ["O", 0.712, 0.6029, 0.4933], ["O", 0.306, 0.0151, 0.6478], ["O", 0.5611, 0.1466, 0.7974], ["P", 0.8664, 0.2512, 0.4641], ["O", 0.912, 0.598, 0.7531], ["O", 0.7641, 0.8383, 0.8346], ["P", 0.4377, 0.5001, 0.5694], ["Al", 0.543, 0.293, 0.5382], ["Al", 0.9798, 0.4128, 0.3383], ["O", 0.4301, 0.8832, 0.6075], ["O", 0.4538, 0.5873, 0.253], ["P", 0.1818, 0.3242, 0.3164], ["P", 0.2073, 0.82, 0.4282], ["O", 0.3003, 0.4539, 0.5973], ["O", 0.9688, 0.9634, 0.6123], ["Al", 0.3454, 0.2078, 0.2622], ["Al", 0.4782, 0.0766, 0.625], ["Al", 0.7845, 0.602, 0.7103], ["O", 0.6234, 0.4482, 0.7157], ["P", 0.1711, 0.4968, 0.7273], ["O", 0.1151, 0.7234, 0.8101], ["O", 0.0674, 0.5066, 0.6911], ["Al", 0.2749, 0.3607, 0.6509], ["H", 0.0407, 0.0681, 0.2645], ["H", 0.4213, 0.3344, 0.1908], ["H", 0.6899, 0.6102, 0.2637], ["H", 0.8629, 0.4212, 0.1991], ["H", 0.2708, 0.2959, 0.834], ["H", 0.3837, 0.2225, 0.8706], ["H", 0.8326, 0.4066, 0.8215], ["H", 0.9147, 0.1466, 0.9167]]}, "structure_after_r2scan": {"lattice_angstrom": [[11.0, 0.0, 0.0], [-5.5, 9.526, 0.0], [0.0, 0.0, 27.836]], "sites_fractional": [["Mo", 0.1779, 0.6909, 0.0549], ["S", 0.8454, 0.3579, 0.9988], ["S", 0.8435, 0.3561, 0.1105], ["Mo", 0.3448, 0.0242, 0.0548], ["S", 0.0112, 0.691, 0.9988], ["S", 0.0115, 0.6915, 0.111], ["Mo", 0.1786, 0.191, 0.0551], ["S", 0.8445, 0.8572, 0.9989], ["S", 0.8447, 0.8574, 0.1111], ["Mo", 0.3447, 0.525, 0.0545], ["S", 0.0124, 0.1919, 0.9996], ["S", 0.0116, 0.1908, 0.1112], ["Mo", 0.5116, 0.8576, 0.0547], ["S", 0.1777, 0.5245, 0.9987], ["S", 0.1787, 0.525, 0.1111], ["Mo", 0.5118, 0.3574, 0.0548], ["S", 0.1779, 0.0244, 0.9988], ["S", 0.1784, 0.0242, 0.1112], ["Mo", 0.6781, 0.6908, 0.055], ["S", 0.3448, 0.3575, 0.9987], ["S", 0.3452, 0.3593, 0.1103], ["Mo", 0.8446, 0.0239, 0.0549], ["S", 0.512, 0.6913, 0.9986], ["S", 0.5112, 0.6909, 0.1109], ["Mo", 0.6776, 0.1899, 0.0544], ["S", 0.3446, 0.8574, 0.9987], ["S", 0.3449, 0.8577, 0.1109], ["Mo", 0.8448, 0.5245, 0.055], ["S", 0.511, 0.1906, 0.9984], ["S", 0.512, 0.1904, 0.1106], ["Mo", 0.0113, 0.8577, 0.0549], ["S", 0.6785, 0.5244, 0.9988], ["S", 0.678, 0.5239, 0.1112], ["Mo", 0.0121, 0.3582, 0.0552], ["S", 0.6783, 0.0235, 0.9985], ["S", 0.6778, 0.024, 0.1109], ["O", 0.6547, 0.0033, 0.8369], ["O", 0.0813, 0.3688, 0.2987], ["O", 0.0354, 0.7687, 0.4113], ["P", 0.5219, 0.2737, 0.3573], ["O", 0.98, 0.1804, 0.5873], ["P", 0.9899, 0.1012, 0.6303], ["O", 0.8827, 0.0761, 0.6707], ["O", 0.5513, 0.6693, 0.3356], ["P", 0.915, 0.4216, 0.6679], ["P", 0.1831, 0.8798, 0.6706], ["P", 0.5092, 0.3099, 0.6959], ["O", 0.9386, 0.3981, 0.4488], ["O", 0.8384, 0.2325, 0.5196], ["O", 0.1744, 0.6917, 0.4578], ["Al", 0.7782, 0.5612, 0.3377], ["Al", 0.6494, 0.7252, 0.6369], ["O", 0.3664, 0.2266, 0.838], ["O", 0.4312, 0.365, 0.552], ["Al", 0.7601, 0.1167, 0.6947], ["O", 0.0929, 0.9141, 0.3362], ["O", 0.5596, 0.5734, 0.6045], ["O", 0.4525, 0.5936, 0.5276], ["O", 0.4057, 0.2619, 0.207], ["P", 0.9832, 0.8488, 0.3794], ["P", 0.098, 0.9123, 0.2789], ["P", 0.7975, 0.5776, 0.5292], ["O", 0.6245, 0.9446, 0.3669], ["O", 0.7605, 0.7052, 0.7561], ["P", 0.085, 0.2388, 0.791], ["O", 0.5072, 0.1517, 0.5727], ["O", 0.9302, 0.605, 0.503], ["O", 0.0899, 0.4703, 0.5349], ["O", 0.2468, 0.0163, 0.2658], ["Al", 0.6898, 0.1178, 0.3787], ["P", 0.9623, 0.6178, 0.8052], ["O", 0.1371, 0.1649, 0.758], ["O", 0.2375, 0.6166, 0.7588], ["O", 0.3263, 0.4437, 0.331], ["P", 0.3898, 0.2923, 0.4466], ["O", 0.7565, 0.58, 0.2744], ["O", 0.0725, 0.3553, 0.7609], ["O", 0.9311, 0.4831, 0.8339], ["Al", 0.0417, 0.5397, 0.4895], ["Al", 0.0759, 0.1527, 0.4214], ["O", 0.7936, 0.7198, 0.6625], ["O", 0.3995, 0.25, 0.3917], ["Al", 0.1265, 0.9998, 0.7549], ["O", 0.2446, 0.7854, 0.3734], ["O", 0.1344, 0.1908, 0.6533], ["O", 0.1222, 0.234, 0.3643], ["O", 0.5396, 0.7769, 0.6698], ["O", 0.9156, 0.5268, 0.319], ["O", 0.8694, 0.5291, 0.6673], ["O", 0.9898, 0.9538, 0.2605], ["O", 0.8378, 0.248, 0.3514], ["O", 0.9597, 0.1824, 0.4522], ["Al", 0.8125, 0.0067, 0.8479], ["Al", 0.2627, 0.8024, 0.767], ["O", 0.467, 0.2711, 0.307], ["O", 0.833, 0.2979, 0.7019], ["O", 0.9377, 0.144, 0.8093], ["O", 0.6802, 0.0358, 0.7485], ["O", 0.4778, 0.2524, 0.4771], ["O", 0.4161, 0.2398, 0.7401], ["O", 0.6639, 0.8657, 0.5978], ["O", 0.9832, 0.9047, 0.7917], ["Al", 0.4079, 0.1473, 0.791], ["O", 0.1261, 0.5239, 0.3737], ["O", 0.9443, 0.507, 0.2119], ["O", 0.6447, 0.4228, 0.3675], ["O", 0.4219, 0.3375, 0.6599], ["O", 0.0875, 0.7855, 0.6304], ["Al", 0.5694, 0.7819, 0.3883], ["Al", 0.921, 0.5876, 0.2586], ["O", 0.197, 0.2292, 0.2798], ["P", 0.5584, 0.8836, 0.6294], ["O", 0.2261, 0.799, 0.7048], ["O", 0.0503, 0.7666, 0.2612], ["O", 0.443, 0.4482, 0.4454], ["O", 0.0874, 0.9218, 0.6991], ["P", 0.2665, 0.6552, 0.368], ["O", 0.1927, 0.3147, 0.8312], ["P", 0.4224, 0.5936, 0.3041], ["O", 0.5554, 0.1598, 0.3646], ["Al", 0.9323, 0.7877, 0.6186], ["O", 0.8441, 0.6869, 0.5695], ["O", 0.8442, 0.7346, 0.3598], ["O", 0.7223, 0.1581, 0.4407], ["O", 0.6313, 0.747, 0.4381], ["O", 0.8757, 0.0377, 0.9048], ["O", 0.2726, 0.4553, 0.7025], ["O", 0.6282, 0.0398, 0.6505], ["O", 0.3234, 0.6644, 0.3144], ["O", 0.5589, 0.2173, 0.6728], ["O", 0.7153, 0.4261, 0.5476], ["O", 0.3794, 0.6727, 0.4017], ["Al", 0.9689, 0.3231, 0.5639], ["O", 0.2309, 0.2073, 0.4541], ["P", 0.8382, 0.7804, 0.8007], ["Al", 0.5576, 0.6098, 0.4762], ["O", 0.9206, 0.3728, 0.6182], ["O", 0.4414, 0.8773, 0.7844], ["P", 0.5825, 0.0112, 0.7913], ["O", 0.2778, 0.9595, 0.4395], ["O", 0.8699, 0.6737, 0.8314], ["O", 0.9855, 0.9693, 0.4047], ["O", 0.2651, 0.9798, 0.7774], ["O", 0.7027, 0.5987, 0.4949], ["O", 0.3088, 0.011, 0.652], ["O", 0.5606, 0.1384, 0.7975], ["P", 0.863, 0.2427, 0.4655], ["O", 0.9121, 0.5856, 0.754], ["O", 0.7612, 0.8292, 0.8331], ["P", 0.4347, 0.4975, 0.5699], ["Al", 0.5373, 0.2897, 0.5393], ["Al", 0.9733, 0.406, 0.3392], ["O", 0.431, 0.8802, 0.6086], ["O", 0.4402, 0.5758, 0.2531], ["P", 0.175, 0.3162, 0.3181], ["P", 0.1964, 0.8127, 0.4266], ["O", 0.3006, 0.453, 0.5997], ["O", 0.9706, 0.9618, 0.6126], ["Al", 0.3398, 0.2042, 0.2623], ["Al", 0.4786, 0.0736, 0.6265], ["Al", 0.7919, 0.6008, 0.7096], ["O", 0.6291, 0.4493, 0.7139], ["P", 0.1728, 0.4892, 0.7282], ["O", 0.1159, 0.7225, 0.8101], ["O", 0.0726, 0.4954, 0.6895], ["Al", 0.2786, 0.3576, 0.6527], ["H", 0.0256, 0.0547, 0.2627], ["H", 0.4141, 0.3472, 0.1947], ["H", 0.6913, 0.6014, 0.2586], ["H", 0.8821, 0.4196, 0.1966], ["H", 0.2678, 0.2841, 0.8343], ["H", 0.3725, 0.205, 0.871], ["H", 0.8406, 0.4019, 0.827], ["H", 0.9393, 0.1303, 0.9163]]}, "definitions": "The barrier for holes is the channel's valence edge less the insulator's, and that for electrons is the insulator's conduction edge less the channel's. By our own rule, the glass's valence edge passes over one filled level for every 20 anions, which in oxides usually puts it 0.2 to 0.7 eV under the highest, and with nitrogen can put it further. Its conduction edge passes over up to as many empty levels that are spread over fewer than ten atoms.", "run_times": ["r²SCAN and HSE06 on the channel in our DFT code, 2 runs (3 to 12 atoms): 8 to 30 s each on 16 vCPUs (AMD EPYC, Intel Xeon).", "melt, quench and vibrations of the glass with PET-MAD, 6 runs (114 atoms): 1,860 to 2,666 s each on 4 vCPUs (AMD EPYC, Intel Xeon).", "r²SCAN relaxation of the glass in our DFT code, 6 runs (114 atoms): 264 to 468 s each on 16 vCPUs (AMD EPYC, Intel Xeon).", "levels of the glass in our DFT code, once with HSE06 and twice with dielectric-dependent PBE0, 6 runs (114 atoms): 201 to 422 s each on 16 vCPUs (AMD EPYC).", "melt and quench of the film with PET-MAD, 16 runs (138 atoms): 1,365 to 2,712 s each on 4 vCPUs (AMD EPYC, Intel Xeon).", "relaxation of the sheet on the film with PET-MAD and D3, 16 runs (174 atoms): 286 to 828 s each on 4 vCPUs (AMD EPYC, Intel Xeon).", "r²SCAN+rVV10 relaxation of the stack in our DFT code, 16 runs (174 atoms): 56 to 280 s each on 16 vCPUs (AMD EPYC, Intel Xeon)."]}